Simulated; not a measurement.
{"formula": "Mg5CrSe6", "space_group": "C2/m", "property": "orbital make-up of the electronic states", "method": {"name": "r²SCAN, with Löwdin's projections of the states", "program": "our DFT code", "known_error": "In our tests on 61 crystals, our DFT code and VASP agreed within 0.05 eV on a centre and 1 point on a share nine times in ten, but another choice of orbitals often changes a share by 10 to 60% of itself, and typically moves a centre by 0.1 eV, or by 0.3 for an early metal's d and 0.7 for a metal's p."}, "notes": ["Our DFT code projects the states on free atoms' orbitals, made orthogonal by Löwdin's method, and our own script averages over energy, so counts and shares are approximate.", "A shell's centre is the mean energy of the middle 80% of its filled states, over all its element's atoms, and its marks are the means around their 10% and 90% points. Its count includes its share of the bonds, so a formally empty shell has one too.", "Energies are from the valence-band top, and states are counted down to −17 eV. A shell may have gaps between its marks, so its centre is a mean and needn't be a level. Weight in a distant band can pull a mark far out, and the centre too.", "The shares of the highest filled and the lowest empty state are means over any states that are degenerate with them. Those within 0.3 eV can differ, since a flatter band nearby can outweigh that state.", "The rest of the states lies in shells that aren't named, such as most elements' outer s, or in no orbital, as between the atoms. Most metals' empty p shells aren't projected on, so their neighbours' counts and shares take in part of that weight.", "These states are calculated without spin–orbit coupling, which would split Se 4p.", "The remaining notes are on the crystal's structure and ground state.", "r²SCAN can choose the wrong magnetic order, or give one to a crystal that really has none.", "r²SCAN puts the magnetic metals Cr, Fe and Co too low in energy beside many of their compounds, so this crystal's energy above the hull may be too high."], "caution": "The crystal's structure or ground state is in some doubt; see the notes after the results.", "structure": {"cell": {"a": 6.655, "b": 11.627, "c": 6.652, "beta": 108.62}, "sites": [["Mg", "2a", 0, 0, 0], ["Mg", "4g", 0, 0.3332, 0], ["Mg", "4h", 0, 0.1682, 0.5], ["Cr", "2d", 0, 0.5, 0.5], ["Se", "4i", 0.2593, 0, 0.741], ["Se", "8j", 0.2543, 0.3341, 0.7522]], "relaxed_in": "r²SCAN", "starting_structure": "a calculated one from the Alexandria database"}, "values": {"filled_shells": {"Cr 3d": {"electrons_per_atom": 4.7, "centre_eV": -2.14, "lower_mark_eV": -4.5, "upper_mark_eV": -0.6}, "Se 4p": {"electrons_per_atom": 5.3, "centre_eV": -3.7, "lower_mark_eV": -5.6, "upper_mark_eV": -2.1}}, "shares_within_0.3_eV_of_the_valence_band_top_percent": {"Cr 3d": 58, "Se 4p": 33, "the rest": 9}, "shares_within_0.3_eV_of_the_conduction_band_bottom_percent": {"Cr 3d": 59, "Se 4p": 28, "the rest": 13}, "shares_of_the_highest_filled_state_percent": {"Cr 3d": 52, "Se 4p": 40, "the rest": 9}, "shares_of_the_lowest_empty_state_percent": {"Cr 3d": 61, "Se 4p": 24, "the rest": 15}}, "ground_state": {"method": "r²SCAN", "program": "our DFT code", "energy_above_hull_meV_per_atom": 45, "magnetic_order": "antiferromagnetic"}, "notes_on_the_results": {"notes": ["The remaining notes are on the crystal's structure and ground state.", "Without a U, the gap in r²SCAN of a compound with moments on an open d shell can be several times too narrow."]}, "run_times": {"this_property": ["Our DFT code, r²SCAN single point with density of states (24 atoms, 80 k-points, 441-point k-mesh for the density of states, spin-polarised): 95 s on 16 vCPUs (AMD EPYC)."]}}